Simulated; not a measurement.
{"formula": "Sc2NbRu3", "space_group": "Cmmm", "property": "electric field gradients and quadrupole couplings", "method": {"name": "r²SCAN", "program": "dft", "known_error": "In our tests on 74 crystals, 83 quadrupole couplings of various elements lay typically 10% from the measured ones, and within 25% four times in five, though small ones can be far off."}, "notes": ["The gradients are for atoms at rest. Vzz is the tensor's principal value of largest size. A coupling is the size of eQVzz/h, for the isotope's tabulated quadrupole moment Q (Stone, IAEA, INDC(NDS)-0833, 2021). A site's number counts its element's sites in the structure's order."], "caution": "Some of these results are doubtful; see the notes after them.", "structure": {"cell": {"a": 4.526, "b": 13.469, "c": 3.172}, "sites": [["Sc", "4i", 0, 0.3319, 0], ["Nb", "2a", 0, 0, 0], ["Ru", "2c", 0.5, 0, 0.5], ["Ru", "4j", 0, 0.1587, 0.5]], "relaxed_in": "r²SCAN", "starting_structure": "a calculated one from the Alexandria database"}, "values": {"sites": {"Sc": {"Vzz_1e21_V_per_m2": -0.39, "asymmetry": 0.01, "isotope": "45Sc", "quadrupole_coupling_size_MHz": 2.09, "highest_NQR_line_MHz": 0.448}, "Nb": {"Vzz_1e21_V_per_m2": 2.46, "asymmetry": 0.29, "Vzz_axis": "along a", "isotope": "93Nb", "quadrupole_coupling_size_MHz": 19.0, "highest_NQR_line_MHz": 3.14}, "Ru1": {"Vzz_1e21_V_per_m2": 2.28, "asymmetry": 0.42, "isotope": "101Ru", "quadrupole_coupling_size_MHz": 25.3, "highest_NQR_line_MHz": 7.35}, "Ru2": {"Vzz_1e21_V_per_m2": 1.21, "asymmetry": 0.02, "isotope": "101Ru", "quadrupole_coupling_size_MHz": 13.5, "highest_NQR_line_MHz": 4.04}}}, "ground_state": {"method": "r²SCAN", "program": "dft", "energy_above_hull_meV_per_atom": 7, "magnetic_order": "none"}, "notes_on_the_results": {"notes": ["By Löwdin's projections, Nb's d orbitals hold 4.12 electrons, and dxy + dx²−y² − (dxz + dyz)/2 − dz² is +0.07, with z along the axis of Vzz. These counts move charge from anions to cations, so they compare only between sites with like neighbours, and to about 0.03 electron. A positive imbalance makes Vzz more positive, but uneven p orbitals, which aren't counted, often outweigh it.", "At Sc, Ru1 and Ru2, a coarser mesh of k-points may change the gradient by up to a quarter, or by 0.04 × 10²¹ V/m² where it is small.", "The remaining notes are on the crystal's structure and ground state.", "The crystal lies 7 meV per atom above another structure of this formula, one built by analogy with a form of Sc₂NbOs₃, in space group Cmmm too but with its atoms arranged differently."]}, "run_times": {"this_property": ["r²SCAN single point with electric field gradients (6 atoms, 3,888 k-points): 16 s on 16 vCPUs (AMD EPYC).", "r²SCAN single point with electric field gradients (6 atoms, 1,920 k-points): 25 s on 4 vCPUs (AMD EPYC).", "r²SCAN single point (6 atoms, 936 k-points): 26 s on 4 vCPUs (AMD EPYC).", "Together these used 7.7 vCPU-minutes."]}}